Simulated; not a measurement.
{"formula": "Ni4InSb", "space_group": "Cmcm", "property": "orbital make-up of the electronic states", "method": {"name": "r²SCAN, with Löwdin's projections of the states", "program": "our DFT code", "known_error": "In our tests on 61 crystals, our DFT code and VASP agreed within 0.05 eV on a centre and 1 point on a share nine times in ten, but another choice of orbitals often changes a share by 10 to 60% of itself, and typically moves a centre by 0.1 eV, or by 0.3 for an early metal's d and 0.7 for a metal's p."}, "notes": ["Our DFT code projects the states on free atoms' orbitals, made orthogonal by Löwdin's method, and our own script averages over energy, so counts and shares are approximate.", "A shell's centre is the mean energy of the middle 80% of its filled states, over all its element's atoms, and its marks are the means around their 10% and 90% points. Its count includes its share of the bonds, so a formally empty shell has one too.", "Energies are from the Fermi level, and states are counted down to −12 eV, or −17 for In 5s, In 5p, Sb 5s and Sb 5p. A shell may have gaps between its marks, so its centre is a mean and needn't be a level. Weight in a distant band can pull a mark far out, and the centre too.", "Densities of states are of both spins, and are converged to about 5%, except beside narrow peaks and in dips. Those at the Fermi level are averaged over about 0.1 eV, so beside a steep edge they take in its tail.", "The rest of the states lies in shells that aren't named, such as most elements' outer s, or in no orbital, as between the atoms. Most metals' empty p shells aren't projected on, so their neighbours' counts and shares take in part of that weight.", "These states are calculated without spin–orbit coupling, which would split In 5p and Sb 5p."], "values": {"filled_shells": {"Ni 3d": {"electrons_per_atom": 8.9, "centre_eV": -1.85, "lower_mark_eV": -3.6, "upper_mark_eV": -0.7}, "In 5s": {"electrons_per_atom": 1.3, "centre_eV": -5.69, "lower_mark_eV": -8.4, "upper_mark_eV": -2.1}, "In 5p": {"electrons_per_atom": 2.2, "centre_eV": -3.41, "lower_mark_eV": -7.8, "upper_mark_eV": -0.8}, "Sb 5s": {"electrons_per_atom": 1.6, "centre_eV": -10.62, "lower_mark_eV": -12.3, "upper_mark_eV": -4.0}, "Sb 5p": {"electrons_per_atom": 3.5, "centre_eV": -5.03, "lower_mark_eV": -7.3, "upper_mark_eV": -2.1}}, "states_at_the_fermi_level_per_eV_per_atom": 0.55, "mean_states_per_eV_per_atom_in_ranges_from_the_fermi_level": {"−1.5 to 0 eV": 1.87, "−0.3 to 0 eV": 0.61, "0 to 0.3 eV": 0.45, "0 to 1.5 eV": 0.42}, "shares_at_the_fermi_level_percent": {"Ni 3d": 72, "In 5p": 10, "Sb 5p": 7, "Sb 5s": 2, "In 5s": 1, "the rest": 7}, "states_at_the_fermi_level_per_eV_per_atom_of_its_element": {"Ni 3d": 0.59, "In 5s": 0.029, "In 5p": 0.34, "Sb 5s": 0.06, "Sb 5p": 0.23}}, "structure": {"cell": {"a": 3.739, "b": 17.557, "c": 5.131}, "sites": [["Ni", "4a", 0, 0, 0], ["Ni", "4c", 0, 0.4298, 0.25], ["Ni", "8f", 0, 0.1418, 0.5144], ["In", "4c", 0, 0.2706, 0.25], ["Sb", "4c", 0, 0.5806, 0.25]], "relaxed_in": "r²SCAN", "starting_structure": "a calculated one from the Alexandria database"}, "ground_state": {"method": "r²SCAN", "program": "our DFT code", "energy_above_hull_meV_per_atom": 27, "magnetic_order": "none"}, "notes_on_the_results": {"notes": ["Within 1.5 eV of the Fermi level the density of states, per eV and atom and averaged over about 0.1 eV, is highest (3.13) at −1.20 eV. It stays above half of that from −2.98 to −0.63 eV, which reaches beyond those 1.5 eV. Within 1.5 eV of the Fermi level it is lowest (0.32) at +1.25 eV."]}, "run_times": {"this_property": ["Our DFT code, r²SCAN single point with density of states (12 atoms, 700 k-points, 4,212-point k-mesh for the density of states): 72 s on 16 vCPUs (AMD EPYC)."]}}